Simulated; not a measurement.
{"formula": "Cu2InAlSeS3", "space_group": "P1", "property": "Seebeck coefficient against doping and temperature", "of": {"carriers": "holes"}, "method": {"name": "Boltzmann equation at a constant relaxation time, on HSE06's bands with spin–orbit coupling, as our own script fitted them to its levels and r²SCAN's", "program": "The DFT code and BoltzTraP2 26.3.1"}, "notes": ["BoltzTraP2 interpolated the bands from 655 k-points that symmetry leaves distinct, and misses further points near the edges by about 3 meV.", "Each mass is that of one parabolic band with as many holes and the same conductivity or Seebeck coefficient.", "The values without an axis are for grains of all orientations side by side. In so low a symmetry the axes are the conductivity's principal ones, which are found anew at each doping and temperature.", "While one sign of carrier conducts, the coefficient depends on how the relaxation time changes with energy, and not on its length. The second set of values has scattering in proportion to the density of states, which in doped crystals missed measurements by more, nearly always falling short, and sometimes had the wrong sign.", "Doping only moves the Fermi level in the static crystal's bands, which is crude at 10²¹ per cm³. Phonon drag and polarons are left out, and whether the crystal can be so doped or so heated isn't calculated.", "The remaining notes are on the crystal's structure and ground state.", "r²SCAN puts Cu's and Ag's filled d levels too high, so such a compound's gap is typically 0.6 to 1.1 eV too narrow, and can close."], "caution": "Some of these results are doubtful; see the notes after them.", "values": {"net_doping_per_cm3": [1e+18, 1e+19, 1e+20, 1e+21], "seebeck_coefficient_microvolt_per_K": {"300 K": [558, 364, 198, 87], "600 K": [703, 505, 314, 149], "900 K": [769, 571, 374, 191]}, "seebeck_coefficient_with_scattering_by_density_of_states_microvolt_per_K": {"300 K": [455, 260, 96, 40], "600 K": [587, 390, 204, 73], "900 K": [667, 469, 276, 113]}, "seebeck_coefficient_by_axis_microvolt_per_K": {"best conducting": {"300 K": [528, 334, 166, 74], "600 K": [669, 471, 283, 134], "900 K": [746, 548, 353, 179]}, "second": {"300 K": [604, 409, 233, 92], "600 K": [726, 528, 333, 154], "900 K": [779, 580, 383, 193]}, "third": {"300 K": [634, 439, 264, 101], "600 K": [752, 553, 356, 166], "900 K": [796, 598, 400, 205]}}, "conductivity_over_relaxation_time_1e18_per_ohm_m_s": {"300 K": [0.031, 0.3, 2.7, 24], "600 K": [0.025, 0.25, 2.4, 22], "900 K": [0.021, 0.21, 2.1, 19]}, "conductivity_over_relaxation_time_by_axis_1e18_per_ohm_m_s": {"best conducting": {"300 K": [0.061, 0.59, 4.9, 29], "600 K": [0.037, 0.37, 3.5, 26], "900 K": [0.027, 0.27, 2.6, 22]}, "second": {"300 K": [0.02, 0.2, 2.1, 23], "600 K": [0.021, 0.21, 2.1, 21], "900 K": [0.019, 0.19, 1.9, 18]}, "third": {"300 K": [0.012, 0.12, 1.3, 19], "600 K": [0.016, 0.16, 1.6, 18], "900 K": [0.016, 0.16, 1.6, 16]}}, "fermi_level_below_the_valence_band_top_eV": {"300 K": [-0.1, -0.04, 0.04, 0.16], "600 K": [-0.27, -0.15, -0.03, 0.13], "900 K": [-0.48, -0.3, -0.12, 0.09]}, "conductivity_mass_in_electron_masses": {"300 K": [0.92, 0.93, 1.0, 1.2], "600 K": [1.1, 1.1, 1.2, 1.3], "900 K": [1.4, 1.4, 1.4, 1.5]}, "seebeck_mass_in_electron_masses": {"300 K": [1.6, 1.7, 2.0, 3.1], "600 K": [2.5, 2.5, 2.6, 3.0], "900 K": [2.8, 2.8, 2.8, 3.0]}, "highest_power_factor_over_relaxation_time_1e10_W_per_m_K2_s": {"300 K": 18, "600 K": 48, "900 K": 68}, "doping_at_that_power_factor_per_cm3": {"300 K": 8e+20, "600 K": 1e+21, "900 K": 1e+21}, "seebeck_coefficient_at_that_power_factor_microvolt_per_K": {"300 K": 99, "600 K": 149, "900 K": 191}, "with_a_coefficient_of_at_least_100_microvolt_per_K": {"highest_power_factor_over_relaxation_time_1e10_W_per_m_K2_s": {"300 K": 18}, "doping_at_that_power_factor_per_cm3": {"300 K": 7e+20}, "seebeck_coefficient_at_that_power_factor_microvolt_per_K": {"300 K": 101}}, "gap_of_these_bands_eV": 1.87}, "structure": {"cell": {"a": 5.475, "b": 5.48, "c": 6.693, "alpha": 113.85, "beta": 114.16, "gamma": 90.2}, "sites": [["Cu", "1a", 0, 0, 0], ["Cu", "1a", 0.2052, 0.7333, 0.4714], ["In", "1a", 0.7319, 0.26, 0.4843], ["Al", "1a", 0.4743, 0.516, 0.9921], ["Se", "1a", 0.5916, 0.1204, 0.7517], ["S", "1a", 0.1283, 0.6495, 0.753], ["S", "1a", 0.3371, 0.392, 0.2228], ["S", "1a", 0.8527, 0.8568, 0.2224]], "relaxed_in": "r²SCAN", "starting_structure": "a calculated one from the Open Quantum Materials Database"}, "ground_state": {"method": "r²SCAN", "program": "dft", "energy_above_hull_meV_per_atom": 25, "magnetic_order": "none"}, "notes_on_the_results": {"notes": ["The bands are r²SCAN's, corrected by a fit to HSE06's own levels at 54 k-points. Near the edges the fit misses a point that is left out of it by about 6 meV, on average.", "The bands have a gap of 1.87 eV, against a gap of 1.02 eV in r²SCAN with spin–orbit coupling.", "Within 0.3 eV of their top, the valence bands have maxima at Γ (one valley), at Γ (one valley, 0.06 eV lower) and at Γ (one valley, 0.10 eV lower).", "The highest power factor is sought among the dopings of 10¹⁷ to 10²¹ per cm³ that give the coefficient the carriers' own sign, and leave the Fermi level within 0.5 eV of the gap. At 600 and 900 K it is still rising at one of those limits. At 300 K its coefficient is under 100 μV/K in size, so the carriers' own conduction of heat would leave a poor thermoelectric."], "on_the_method": {"known_error": "In our only tests with gaps over 1 eV in r²SCAN, on three oxides and TiCoSb, whose gaps reach 2.2 eV, it fell short of all 14 measured coefficients, typically by a third."}}, "run_times": {"this_property": ["r²SCAN+SOC single point with band energies, 8 runs (8 atoms, 72 k-points): from 15 s (bands at 9 k-points) to 75 s (bands at 148 k-points) on 16 vCPUs (AMD EPYC), summing to 5.5 min.", "Gaussian-process model of a hybrid's correction to the bands, 3 runs: 7 to 8 s each on 4 vCPUs (AMD EPYC), summing to 22 s.", "HSE06+SOC single point with band energies, 2 runs (8 atoms, 3×3×3 k-mesh, light settings): 3.2 min (bands at 22 k-points) and 4.6 min (bands at 18 k-points) on 16 vCPUs (AMD EPYC).", "BoltzTraP2, band interpolation and Boltzmann transport (8 atoms, 14 bands, 655 irreducible k-points): 16 s on 4 vCPUs (AMD EPYC).", "BoltzTraP2, band interpolation and search for valleys (8 atoms, 14 bands, 655 irreducible k-points): 14 s on 4 vCPUs (AMD EPYC).", "Together these used 3.6 vCPU-hours."]}}